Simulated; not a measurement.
{"formula": "Sc2O2S", "space_group": "P-3m1", "property": "Seebeck coefficient against doping and temperature", "of": {"carriers": "electrons"}, "method": {"name": "Boltzmann equation at a constant relaxation time, on HSE06's bands with spin–orbit coupling, as our own script fitted them to its levels and r²SCAN's", "program": "The DFT code and BoltzTraP2 26.3.1", "known_error": "In our only tests with gaps over 1 eV in r²SCAN, on three oxides and TiCoSb, whose gaps reach 2.2 eV, it fell short of all 14 measured coefficients, typically by a third."}, "notes": ["BoltzTraP2 interpolated the bands from 152 k-points that symmetry leaves distinct, and misses further points near the edges by about 1 meV.", "Each mass is that of one parabolic band with as many electrons and the same conductivity or Seebeck coefficient.", "The values without an axis are for grains of all orientations side by side.", "While one sign of carrier conducts, the coefficient depends on how the relaxation time changes with energy, and not on its length. The second set of values has scattering in proportion to the density of states, which in doped crystals missed measurements by more, nearly always falling short, and sometimes had the wrong sign.", "The highest power factor is sought among the dopings of 10¹⁷ to 10²¹ per cm³ that give the coefficient the carriers' own sign, and leave the Fermi level within 0.5 eV of the gap.", "Doping only moves the Fermi level in the static crystal's bands, which is crude at 10²¹ per cm³. Phonon drag and polarons are left out, and whether the crystal can be so doped or so heated isn't calculated.", "The remaining notes are on the crystal's structure and ground state.", "The gap in r²SCAN is typically 20 to 30% too narrow, by our tests."], "values": {"net_doping_per_cm3": [1e+18, 1e+19, 1e+20, 1e+21], "seebeck_coefficient_microvolt_per_K": {"300 K": [-518, -322, -142, -38], "600 K": [-608, -411, -220, -74], "900 K": [-662, -464, -270, -105]}, "seebeck_coefficient_with_scattering_by_density_of_states_microvolt_per_K": {"300 K": [-468, -273, -104, -18], "600 K": [-557, -360, -172, -38], "900 K": [-608, -410, -217, -58]}, "seebeck_coefficient_by_axis_microvolt_per_K": {"a": {"300 K": [-518, -322, -142, -37], "600 K": [-608, -410, -219, -73], "900 K": [-662, -464, -269, -104]}, "c": {"300 K": [-518, -322, -142, -39], "600 K": [-609, -412, -220, -77], "900 K": [-665, -467, -273, -110]}}, "conductivity_over_relaxation_time_1e18_per_ohm_m_s": {"300 K": [0.037, 0.37, 3.6, 31], "600 K": [0.035, 0.35, 3.5, 31], "900 K": [0.034, 0.34, 3.3, 30]}, "conductivity_over_relaxation_time_by_axis_1e18_per_ohm_m_s": {"a": {"300 K": [0.042, 0.42, 4.1, 36], "600 K": [0.04, 0.4, 4.0, 35], "900 K": [0.038, 0.38, 3.8, 33]}, "c": {"300 K": [0.027, 0.27, 2.6, 23], "600 K": [0.026, 0.26, 2.5, 23], "900 K": [0.024, 0.24, 2.4, 22]}}, "fermi_level_above_the_conduction_band_bottom_eV": {"300 K": [-0.09, -0.03, 0.05, 0.28], "600 K": [-0.24, -0.12, 0.02, 0.27], "900 K": [-0.41, -0.23, -0.04, 0.25]}, "conductivity_mass_in_electron_masses": {"300 K": [0.76, 0.76, 0.78, 0.9], "600 K": [0.8, 0.8, 0.81, 0.92], "900 K": [0.84, 0.84, 0.85, 0.95]}, "seebeck_mass_in_electron_masses": {"300 K": [1.2, 1.2, 1.2, 1.3], "600 K": [1.2, 1.2, 1.2, 1.3], "900 K": [1.2, 1.2, 1.2, 1.3]}, "highest_power_factor_over_relaxation_time_1e10_W_per_m_K2_s": {"300 K": 7.3, "600 K": 20, "900 K": 34}, "doping_at_that_power_factor_per_cm3": {"300 K": 1e+20, "600 K": 3e+20, "900 K": 5e+20}, "seebeck_coefficient_at_that_power_factor_microvolt_per_K": {"300 K": -137, "600 K": -136, "900 K": -143}, "gap_of_these_bands_eV": 3.16}, "structure": {"cell": {"a": 3.531, "c": 6.257}, "sites": [["Sc", "2d", "1/3", "2/3", 0.2866], ["O", "2d", "1/3", "2/3", 0.6294], ["S", "1a", 0, 0, 0]], "relaxed_in": "r²SCAN", "starting_structure": "a calculated one from the Alexandria database"}, "ground_state": {"method": "r²SCAN", "program": "dft", "energy_above_hull_meV_per_atom": 7, "magnetic_order": "none"}, "notes_on_the_results": {"notes": ["The bands are r²SCAN's, corrected by a fit to HSE06's own levels at 61 k-points. Near the edges the fit misses a point that is left out of it by about 1 meV, on average.", "The bands have a gap of 3.16 eV, against a gap of 2.34 eV in r²SCAN with spin–orbit coupling.", "Within 0.3 eV of their bottom, the conduction bands have minima at K (2 valleys). Valleys with a barrier of under 15 meV between them count as one.", "The remaining notes are on the crystal's structure and ground state.", "The crystal lies 7 meV per atom above another structure of this formula, a measured one (COD 1537470) in space group P6_3/mmc."]}, "run_times": {"this_property": ["r²SCAN+SOC single point with band energies, 4 runs (5 atoms, 196 k-points): from 5 s (bands at 1 k-point) to 14 s (bands at 76 k-points) on 4 vCPUs (AMD EPYC), summing to 36 s.", "r²SCAN+SOC single point with band energies (5 atoms, 196 k-points, bands at 97 k-points): 18 s on 16 vCPUs (Intel Xeon).", "Gaussian-process model of a hybrid's correction to the bands, 3 runs: 1 to 2 s each on 4 vCPUs (AMD EPYC), summing to 4 s.", "HSE06+SOC single point with band energies, 2 runs (5 atoms, 81 k-points, light settings): 38 s (bands at 28 k-points) and 42 s (bands at 20 k-points) on 16 vCPUs (Intel Xeon).", "BoltzTraP2, band interpolation and Boltzmann transport (5 atoms, 6 bands, 152 irreducible k-points): 7 s on 4 vCPUs (AMD EPYC).", "BoltzTraP2, band interpolation and search for valleys (5 atoms, 6 bands, 152 irreducible k-points): 4 s on 4 vCPUs (AMD EPYC).", "Together these used 30 vCPU-minutes."]}}